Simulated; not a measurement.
{"formula": "LuCo2Ge2", "space_group": "I4/mmm", "property": "electric field gradients and quadrupole couplings", "method": {"name": "r²SCAN", "program": "dft", "known_error": "In our tests on 74 crystals, none a known magnet or with a U, 83 quadrupole couplings lay typically 10% from the measured ones, but small ones can be far off, and in four salts with nearly degenerate d orbitals Fe's Mössbauer splittings were mostly 1.6 to 3 times too large."}, "notes": ["The gradients are for atoms at rest. Vzz is the tensor's principal value of largest size. A coupling is the size of eQVzz/h, for the isotope's tabulated quadrupole moment Q (Stone, IAEA, INDC(NDS)-0833, 2021).", "Spin–orbit coupling is left out, which can move the gradients at and beside Lu. In our tests it moved some heavy elements' by next to nothing, and Bi's in Bi₂Se₃ by over half.", "The gradients are those of the magnetic state, whose order, uneven filling of the orbitals or slight distortion can give a site a gradient or an asymmetry that the structure's symmetry forbids. Where it makes a site's atoms differ, the largest is given. An NQR line leaves out the hyperfine field of that order, which would split it."], "caution": "Some of these results are doubtful; see the notes after them.", "values": {"sites": {"Lu": {"Vzz_1e21_V_per_m2": -5.83, "asymmetry": 0.0, "isotope": "175Lu", "quadrupole_coupling_size_MHz": 492, "highest_NQR_line_MHz": 105}, "Co": {"Vzz_1e21_V_per_m2": -2.9, "asymmetry": 0.0, "Vzz_axis": "along c", "isotope": "59Co", "quadrupole_coupling_size_MHz": 29.4, "highest_NQR_line_MHz": 6.3}, "Ge": {"Vzz_1e21_V_per_m2": 5.91, "asymmetry": 0.0, "isotope": "73Ge", "quadrupole_coupling_size_MHz": 28.0, "highest_NQR_line_MHz": 4.67}}}, "structure": {"cell": {"a": 3.892, "c": 9.997}, "sites": [["Lu", "2a", 0, 0, 0], ["Co", "4d", 0, 0.5, 0.25], ["Ge", "4e", 0, 0, 0.3745]], "relaxed_in": "r²SCAN", "starting_structure": "a calculated one from the Materials Project"}, "ground_state": {"method": "r²SCAN", "program": "dft", "energy_above_hull_meV_per_atom": 0, "magnetic_order": "antiferromagnetic"}, "notes_on_the_results": {"notes": ["By Löwdin's projections, Co's d orbitals hold 7.96 electrons, and dxy + dx²−y² − (dxz + dyz)/2 − dz² is −0.13, with z along the axis of Vzz. These counts move charge from anions to cations, so they compare only between sites with like neighbours, and to about 0.03 electron. A positive imbalance makes Vzz more positive, but uneven p orbitals, which aren't counted, often outweigh it.", "At Lu and Ge, a coarser mesh of k-points may change the gradient by up to a quarter, or by 0.04 × 10²¹ V/m² where it is small.", "The remaining notes are on the crystal's structure and ground state.", "DFT often gives a metal weak moments that the real one lacks, so this one's may not be real."]}, "run_times": {"this_property": ["r²SCAN single point with electric field gradients, 2 runs (10 atoms, spin-polarised): 79 s (1,280 k-points) and 1.8 min (2,700 k-points) on 16 vCPUs (AMD EPYC).", "r²SCAN single point (10 atoms, 600 k-points, spin-polarised): 33 s on 16 vCPUs (AMD EPYC).", "Together these used 59 vCPU-minutes."]}}